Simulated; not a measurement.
{"formula": "Ge2SbO6", "space_group": "C2/c", "property": "phonon spectrum", "method": {"name": "harmonic phonons by finite displacements in r²SCAN", "program": "Our DFT code for the forces and phonopy 4.13 for the dynamical matrices, with our own scripts for the force constants, their interpolation and the sums", "known_error": "In our tests of r²SCAN, 11 of 136 crystals with a measured structure had an imaginary mode, and in 7 crystals whose lowest mode was at 20i to 73i cm⁻¹, VASP's lay within 9 cm⁻¹ of it. Those tests had phonopy's usual interpolation, and not this one, which hasn't been tested against measurement. It's least sure for the softest sound waves, which it can make too stiff or too soft, above all in layers, chains or molecules."}, "notes": ["The force constants are from frozen waves at 6 distinct wavevectors, on a superlattice that is at least 11 Å across.", "The electrons are smeared by 0.15 eV, which weakens any anomaly that comes from the Fermi surface.", "The zone's boundary is listed only where a wave doubles the cell.", "In a metal an imaginary mode can depend on the functional: in our test on a compound without moments, one of about 70i cm⁻¹ in r²SCAN was a real 75 in PBEsol.", "The k-points can move a metal's low modes far: in our tests a denser mesh raised one by half in one metal, and made a large imaginary one real in another.", "A negative frequency is an imaginary one.", "Wavevectors q are in the reciprocal axes of the conventional cell.", "The values leave out spin–orbit coupling."], "caution": "Some of these results are doubtful; see the notes after them.", "values": {"has_imaginary_modes": true, "most_imaginary_frequency_cm-1": -497, "most_imaginary_at": "q = (1, 0, 0)", "highest_frequency_cm-1": 941, "optical_frequencies_at_gamma_cm-1": [-460, 73, 82, 84, 105, 111, 114, 119, 146, 157, 158, 161, 171, 172, 199, 206, 217, 218, 229, 231, 252, 267, 272, 284, 286, 296, 301, 315, 326, 360, 360, 389, 416, 424, 437, 459, 515, 517, 527, 614, 624, 628, 683, 708, 756, 788, 811, 853, 863, 935, 935], "frequencies_at_zone_boundary_cm-1": {"q = (1, 0, 0)": [-497, 21, 38, 59, 80, 86, 91, 94, 95, 122, 139, 151, 155, 168, 169, 182, 190, 192, 208, 216, 227, 232, 251, 256, 264, 272, 279, 281, 284, 299, 334, 339, 362, 366, 381, 389, 414, 433, 474, 517, 518, 523, 590, 617, 618, 643, 712, 757, 791, 803, 853, 863, 933, 940], "q = (1/2, 1/2, 0)": [-462, 51, 58, 58, 70, 78, 85, 95, 100, 112, 127, 134, 141, 175, 177, 185, 190, 202, 204, 215, 224, 229, 247, 247, 258, 265, 275, 292, 293, 301, 321, 333, 365, 375, 387, 398, 424, 427, 465, 517, 519, 525, 616, 620, 626, 633, 733, 754, 794, 794, 853, 863, 935, 938], "q = (1, 0, 1/2)": [-217, -217, 72, 72, 85, 85, 105, 105, 131, 131, 142, 142, 165, 165, 181, 181, 198, 198, 210, 210, 220, 220, 241, 241, 265, 265, 281, 281, 298, 298, 335, 335, 368, 368, 381, 381, 419, 419, 484, 484, 524, 524, 618, 618, 628, 628, 742, 742, 764, 764, 918, 918, 924, 924], "q = (1/2, 1/2, 1/2)": [-164, -163, 42, 70, 74, 87, 98, 110, 122, 126, 148, 150, 162, 163, 172, 176, 187, 188, 198, 205, 220, 226, 236, 239, 260, 267, 272, 286, 293, 315, 330, 330, 341, 364, 383, 391, 427, 435, 482, 492, 520, 521, 607, 625, 631, 641, 735, 741, 764, 764, 917, 917, 926, 927], "q = (0, 0, 1/2)": [-101, -101, 60, 60, 70, 70, 102, 102, 117, 117, 132, 132, 156, 156, 172, 172, 202, 202, 208, 208, 218, 218, 225, 225, 262, 262, 278, 278, 301, 301, 337, 337, 342, 342, 380, 380, 443, 443, 484, 484, 519, 519, 614, 614, 646, 646, 735, 735, 764, 764, 915, 915, 929, 929]}, "dispersion_cm-1": {"(ζ, 0, 0)": {"ζ = 0": [-460, 0, 0, 0, 73, 82, 84, 105, 111, 114, 119, 146, 157, 158, 161, 171, 172, 199, 206, 217, 218, 229, 231, 252, 267, 272, 284, 286, 296, 301, 315, 326, 360, 360, 389, 416, 424, 437, 459, 515, 517, 527, 614, 624, 628, 683, 708, 756, 788, 811, 853, 863, 935, 935], "ζ = 1/2*": [-468, 44, 45, 54, 63, 85, 88, 99, 107, 118, 122, 130, 164, 165, 175, 178, 184, 192, 196, 216, 229, 231, 245, 255, 258, 272, 278, 288, 293, 302, 326, 327, 363, 364, 396, 397, 412, 438, 464, 516, 518, 525, 606, 615, 624, 663, 716, 751, 794, 800, 853, 863, 934, 939], "ζ = 1": [-497, 21, 38, 59, 80, 86, 91, 94, 95, 122, 139, 151, 155, 168, 169, 182, 190, 192, 208, 216, 227, 232, 251, 256, 264, 272, 279, 281, 284, 299, 334, 339, 362, 366, 381, 389, 414, 433, 474, 517, 518, 523, 590, 617, 618, 643, 712, 757, 791, 803, 853, 863, 933, 940]}, "(0, ζ, 0)": {"ζ = 0": [-460, 0, 0, 0, 73, 82, 84, 105, 111, 114, 119, 146, 157, 158, 161, 171, 172, 199, 206, 217, 218, 229, 231, 252, 267, 272, 284, 286, 296, 301, 315, 326, 360, 360, 389, 416, 424, 437, 459, 515, 517, 527, 614, 624, 628, 683, 708, 756, 788, 811, 853, 863, 935, 935], "ζ = 1/2*": [-462, 26, 44, 66, 73, 79, 88, 94, 97, 121, 122, 150, 151, 156, 167, 182, 183, 204, 212, 218, 218, 227, 232, 256, 266, 267, 277, 286, 296, 299, 321, 324, 362, 379, 386, 411, 421, 422, 468, 516, 519, 525, 608, 622, 633, 634, 726, 757, 792, 795, 853, 863, 934, 938], "ζ = 1": [-497, 21, 38, 59, 80, 86, 91, 94, 95, 122, 139, 151, 155, 168, 169, 182, 190, 192, 208, 216, 227, 232, 251, 256, 264, 272, 279, 281, 284, 299, 334, 339, 362, 366, 381, 389, 414, 433, 474, 517, 518, 523, 590, 617, 618, 643, 712, 757, 791, 803, 853, 863, 933, 940]}, "(0, 0, ζ)": {"ζ = 0": [-460, 0, 0, 0, 73, 82, 84, 105, 111, 114, 119, 146, 157, 158, 161, 171, 172, 199, 206, 217, 218, 229, 231, 252, 267, 272, 284, 286, 296, 301, 315, 326, 360, 360, 389, 416, 424, 437, 459, 515, 517, 527, 614, 624, 628, 683, 708, 756, 788, 811, 853, 863, 935, 935], "ζ = 1/4*": [-365, 27, 41, 66, 82, 89, 102, 107, 122, 124, 127, 140, 141, 161, 162, 173, 184, 203, 204, 207, 216, 234, 244, 247, 266, 267, 281, 288, 292, 293, 321, 335, 350, 356, 382, 400, 436, 440, 465, 504, 517, 527, 615, 619, 629, 673, 715, 756, 771, 780, 883, 889, 932, 938], "ζ = 1/2": [-101, -101, 60, 60, 70, 70, 102, 102, 117, 117, 132, 132, 156, 156, 172, 172, 202, 202, 208, 208, 218, 218, 225, 225, 262, 262, 278, 278, 301, 301, 337, 337, 342, 342, 380, 380, 443, 443, 484, 484, 519, 519, 614, 614, 646, 646, 735, 735, 764, 764, 915, 915, 929, 929]}}, "density_of_states": {"bin_width_cm-1": 50, "percent_of_modes": [2, 8, 10, 10, 11, 11, 6, 6, 4, 3, 5, 0, 7, 1, 2, 5, 0, 3, 5], "percent_imaginary": 2.4}, "mean_frequency_cm-1": null, "zero_point_energy_meV_per_atom": null, "vibrational_entropy_J_per_K_mol_atoms": null, "isochoric_heat_capacity_J_per_K_mol_atoms": null}, "structure": {"cell": {"a": 10.108, "b": 9.346, "c": 5.695, "beta": 110.37}, "sites": [["Ge", "8f", 0.1947, 0.082, 0.2391], ["Sb", "4e", 0, 0.3871, 0.25], ["O", "8f", 0.1163, 0.4355, 0.6342], ["O", "8f", 0.1296, 0.0203, 0.4677], ["O", "8f", 0.1444, 0.2602, 0.1864]], "relaxed_in": "r²SCAN", "starting_structure": "a calculated one from the Materials Project"}, "ground_state": {"method": "r²SCAN", "program": "our DFT code", "energy_above_hull_meV_per_atom": 177, "magnetic_order": "none"}, "notes_on_the_results": {"notes": ["For the interpolation, each force constant is shared among its pair's periodic images, with weights that fall as the seventh power of their distance, and the shares are then adjusted to meet Born and Huang's conditions of rotational invariance and zero stress. That leaves the modes at the superlattice's own wavevectors as they were calculated.", "The imaginary modes weren't calculated again with more k-points, although too few can make one where the bands are steep.", "There are imaginary modes at 6 of the 6 wavevectors that were calculated. The lowest calculated mode is 497i cm⁻¹ at the zone-boundary point q = (1, 0, 0). It has 94% of its kinetic energy on O. O moves furthest. So the crystal, as calculated, would distort at 0 K.", "The sums over the modes don't count as values, since they need every mode to be real. With every imaginary mode, which is 2.4% of all, taken as a real one of the same size, the sums over the zone give a mean frequency of 365 cm⁻¹, a zero-point energy of 67.9 meV per atom, and at 298 K an entropy of 21.2 and a heat capacity of 18.9 J/(K·mol of atoms). The lowest gap in the spectrum runs from 449 to 459 cm⁻¹.", "It's calculated as a metal, without LO–TO splitting, so if the real crystal has a gap, the top of each band of modes may be too low.", "The dispersion's lines are in the reciprocal axes of the conventional cell, and run from Γ up to the wave that doubles the primitive cell. A point with * is interpolated, which is least sure for the lowest branches, and can make a real mode imaginary, or an imaginary one real.", "The remaining notes are on the crystal's structure and ground state.", "By the formula's charges, its Sb has a partly filled s shell, so in the real crystal those ions may split into two valences and open a gap. In our tests BaBiO₃, SrBiO₃ and BiO₂ were metals with one Bi site, but had gaps in lower forms with two."]}, "run_times": {"this_property": ["Our DFT code, r²SCAN single point, 125 runs: from 9 s (18 atoms, 192 k-points) to 2.4 min (36 atoms, 96 k-points) on 16 vCPUs, summing to 2.2 h.", "phonopy, phonon spectrum and thermal properties from given force constants (18 atoms): 2 s on 4 vCPUs (AMD EPYC).", "phonopy, phonon spectrum and thermal properties from given force constants (18 atoms): 3 s on 1 vCPU (Intel Xeon).", "phonopy, phonon density of states from given force constants (18 atoms): 1 s on 1 vCPU (Intel Xeon).", "phonopy, phonon dispersion from given force constants (18 atoms): 1 s on 1 vCPU (Intel Xeon).", "Together these used 35 vCPU-hours."]}}